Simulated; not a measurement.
{"formula": "La4RhIrTe2", "space_group": "P2/m", "property": "plasma frequency and Fermi velocity", "method": {"name": "r²SCAN+rVV10", "program": "The DFT code and BoltzTraP2 26.3.1", "known_error": "In our tests on 28 metals, its plasma frequencies missed the measured ones by 13% in the median and were mostly too high, most of all in the magnets Fe and FeSn, at 1.7 and 2.6 times the measured."}, "notes": ["BoltzTraP2 interpolated the bands from 248 irreducible k-points. The sums over the Fermi surface are at 300 K, without spin–orbit coupling. The plasma frequency is Drude's, unscreened. All electrons are taken to have one mean free path λ, which isn't calculated. Correlations that make electrons heavier are left out."], "structure": {"cell": {"a": 7.379, "b": 4.272, "c": 7.968, "beta": 108.01}, "sites": [["La", "2m", 0.2642, 0, 0.7903], ["La", "2n", 0.2384, 0.5, 0.2095], ["Rh", "1a", 0, 0, 0], ["Ir", "1e", 0.5, 0.5, 0], ["Te", "1f", 0, 0.5, 0.5], ["Te", "1g", 0.5, 0, 0.5]], "relaxed_in": "r²SCAN+rVV10", "starting_structure": "a calculated one from the Alexandria database"}, "values": {"plasma_frequency_eV": 3.52, "rms_fermi_velocity_1e5_m_per_s": 4.71, "resistivity_times_mean_free_path_1e-16_ohm_m2": 19.4, "lowest_plasma_frequency_eV": 3.35, "highest_plasma_frequency_eV": 3.74, "resistivity_times_mean_free_path_along_best_axis_1e-16_ohm_m2": 16.5, "resistivity_times_mean_free_path_along_worst_axis_1e-16_ohm_m2": 21.6}, "ground_state": {"method": "r²SCAN+rVV10", "program": "dft", "energy_above_hull_meV_per_atom": 48, "magnetic_order": "none"}, "notes_on_the_results": {"notes": ["The plasma frequency is 3.74 eV at 2° from the normal to the ab plane, 3.46 along b and 3.35 at 2° from a, with a root mean square of 3.52. On their own k-mesh, these sums have 0.64 states per eV and atom at the Fermi level.", "The resistivity times λ is 16.5 × 10⁻¹⁶ Ω m² at 3° from the normal to the ab plane, 21.1 along b and 21.6 at 3° from a, with a harmonic mean of 19.4."]}, "run_times": {"this_property": ["r²SCAN+rVV10 single point with band energies, 3 runs (8 atoms, 200 k-points): from 15 s (bands at 248 k-points) to 23 s (bands at 320 k-points) on 16 vCPUs (AMD EPYC), summing to 54 s.", "BoltzTraP2, band interpolation and Boltzmann transport, 2 runs (8 atoms): 3 s (3 bands, 91 irreducible k-points) and 3 s (4 bands, 248 irreducible k-points) on 4 vCPUs (AMD EPYC).", "Together these used 15 vCPU-minutes."]}}